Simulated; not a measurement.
{"formula": "Cs2NaMoBr6", "space_group": "Fm-3m", "property": "magnetic ordering temperature, exchange couplings and magnons", "method": {"name": "r²SCAN+U+rVV10 (U = 2.7 eV on Mo) fit to collinear orders' energies, with a classical Monte Carlo", "program": "The DFT code and UppASD 6.0.2", "known_error": "On oxides and fluorides with a U it was mostly too low, and came within a quarter of the measured ordering temperature for 7 of 9 in our first test but only 1 of 11 in a second, where it gave 0.1 to 2 times the measured one, and it was far too high for a ferromagnetic iodide."}, "notes": ["The couplings are from the energies of collinear orders, with the relaxed crystal held. 8 runs were made, in cells of up to 40 atoms. The k-meshes have 9 to 27 points.", "The Curie–Weiss temperature is much rougher than an ordering temperature, and can have the wrong sign where couplings compete.", "A coupling's neighbours are the number of such pairs that an atom of its first site has, on average.", "With the same couplings, quantum spins S would have mean-field and Curie–Weiss temperatures (S + 1)/S times as large as these classical ones.", "With a U the couplings and magnons may still be too strong. Classical spins order too low, which can hide that in the temperature.", "The remaining notes are on the crystal's structure and ground state.", "r²SCAN+U+rVV10 can choose the wrong magnetic order, or give one to a crystal that really has none."], "caution": "Some of these results are doubtful; see the notes after them.", "structure": {"cell": {"a": 10.935}, "sites": [["Cs", "8c", 0.25, 0.25, 0.25], ["Na", "4a", 0, 0, 0], ["Mo", "4b", 0.5, 0.5, 0.5], ["Br", "24e", 0.2607, 0, 0]], "relaxed_in": "r²SCAN+U+rVV10 (U = 2.7 eV on Mo)", "starting_structure": "a calculated one from the Materials Project"}, "values": {"neel_temperature_K": null, "mean_field_temperature_K": 5.0, "curie_weiss_temperature_K": -15, "model_keeps_the_order": true, "magnon_bandwidth_meV": 1.7, "fastest_magnon_speed_km_per_s": 1.4, "mean_spins_with_what_they_induce_μB": {"Mo": 3.0}, "chief_couplings": [{"pair": "Mo–Mo", "distance_Å": 7.73, "neighbours": 12, "spins": "67% opposed", "J_meV": -0.33}]}, "ground_state": {"method": "r²SCAN+U+rVV10", "program": "dft", "energy_above_hull_meV_per_atom": 0, "magnetic_order": "antiferromagnetic"}, "notes_on_the_results": {"notes": ["They are fitted to E = −Σ J e·e over pairs of unit vectors, so a positive J favours parallel spins. There is 1 coupling, out to 7.7 Å, which takes in those of longer bonds. The fit misses the energies by 0.01 meV per spin, where those energies span 2.6 meV per spin.", "All of one atom's couplings add up to: Mo +1.30 meV. In such a sum each counts as positive where it favours this order. In the model, parallel spins lie 2.6 meV per spin above this order, with the structure held.", "In the model this order is stable against every small turn, so no spiral, canting or other order lies lower.", "In a classical Monte Carlo (UppASD) it orders at 1.7 K, against 5.0 K in mean field. In two directions or three the order has next to no stiffness against a slow twist, since its couplings are weak there, or cancel. The Monte Carlo's figure then rests on what little holds the order together, and on the shape of the sample that was simulated, so it isn't given as a value. Whether and where the real crystal orders would also depend on quantum fluctuations and on the anisotropy, which is left out.", "The magnons are from linear spin-wave theory without anisotropy. The long waves' speed in the slowest direction couldn't be settled.", "The remaining notes are on the crystal's structure and ground state.", "The gap in r²SCAN+U+rVV10 may be too narrow, but a U on Mo or W can also open a gap in a crystal that is really a metal."]}, "run_times": {"this_property": ["r²SCAN+U+rVV10 single point, 2 runs (20 atoms, 3×3×3 k-mesh, spin-polarised): 27 to 29 s each on 4 vCPUs (Intel Xeon).", "r²SCAN+U+rVV10 single point, 6 runs (spin-polarised): from 7 s to 19 s (both of those: 40 atoms, 9 k-points) on 16 vCPUs, summing to 76 s.", "UppASD, classical Heisenberg Monte Carlo temperature scan with the model's ground state and spin waves (2 spins and 12 couplings per cell, supercells of some thousands of spins): 18 s on 16 vCPUs (AMD EPYC).", "Together these used 29 vCPU-minutes."]}}